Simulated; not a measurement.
{"formula": "AgNbO(SeO3)2", "space_group": "Cmcm", "property": "vacancy", "of": {"defect": "O vacancy", "site": ["O", "8g", 0.1462, 0.0406, 0.25], "charge": 0}, "method": {"name": "r²SCAN+rVV10 supercell, relaxed in a fixed cell", "program": "dft", "known_error": "In 25 pure metals the vacancy's energy was 0.3 eV from the measured one on average and up to 1.1 eV off, and O's in twelve oxides 0.8 eV and up to 1.9; no alloy or metallic compound was checked, and of magnetic compounds only two oxides, whose O vacancies were 0.3 and 0.9 eV too high."}, "notes": ["It is in a supercell of 88 atoms that repeats every 10.6 Å.", "In the compound the chemical potential of O is at most its element's, and wherever it is lower, the vacancy costs less by as much.", "Only the neutral defect was calculated, though in a crystal with a gap a charged one may cost less.", "An element's sites are numbered in the order in which the structure lists them.", "The remaining notes are on the crystal's structure and ground state.", "r²SCAN+rVV10 puts Cu's and Ag's filled d levels too high, so such a compound's gap is typically 0.8 to 1.5 eV too narrow, and can close."], "structure": {"cell": {"a": 10.691, "b": 7.748, "c": 7.288}, "sites": [["Ag", "4a", 0, 0, 0], ["Nb", "4b", 0, 0.5, 0], ["Se", "8g", 0.2127, 0.2351, 0.25], ["O", "4c", 0, 0.5829, 0.25], ["O", "8g", 0.1462, 0.0406, 0.25], ["O", "16h", 0.1318, 0.3287, 0.0665]], "relaxed_in": "r²SCAN+rVV10", "starting_structure": "a measured one from the Crystallography Open Database"}, "values": {"formation_energy_with_its_atom_put_in_its_element_eV": 2.27, "the_same_with_no_atom_moved_eV": 2.57, "element_as": "O₂ molecules", "change_of_net_moment_muB": 0.0}, "ground_state": {"method": "r²SCAN+rVV10", "program": "dft", "energy_above_hull_meV_per_atom": 0, "magnetic_order": "none"}, "notes_on_the_results": {"notes": ["Of the sites that DFT relaxed, the cheapest is O2.", "Relaxing moves the nearest atom, Se, by 0.19 Å inwards.", "The crystal's gap in r²SCAN+rVV10 is 1.78 eV, and the vacancy leaves no level deep in it, and no free electrons or holes. Its filled levels lie up to about 0.3 eV above the valence band, so any electrons that it frees lie there or lower.", "A learned potential (PET-OMat) finds the crystal itself ready to distort, which may be its own error, so DFT started from the undistorted crystal. Other minima weren't looked for, and one may be lower. Also relaxed: O3, 0.87 eV higher (its largest move is O's 0.43 Å and its highest filled level lies about 0.7 eV above the valence band); O1, 3.95 eV higher (its largest move is Nb's 0.14 Å and its highest filled level lies about 1.6 eV above the valence band)."]}, "run_times": {"this_property": ["The learned potential PET-OMat, relaxations of a supercell with a vacancy (87 atoms, 3 defect positions): 2.5 min on 16 vCPUs (AMD EPYC).", "r²SCAN+rVV10 relaxation in a fixed cell, 5 runs (4 k-points): from 22 s (88 atoms, 8 steps) to 44 s (87 atoms, 10 steps) on 16 vCPUs, summing to 2.8 min.", "r²SCAN+rVV10 single point, 11 runs: from 8 s (87 atoms, 4 k-points) to 38 s (87 atoms, 4 k-points, spin-polarised) on 16 vCPUs, summing to 4.2 min.", "r²SCAN+rVV10 single point, 2 runs (22 atoms): 8 s (16 k-points) and 22 s (64 k-points) on 4 vCPUs (Intel Xeon).", "Together these used 2.6 vCPU-hours.", "Its runs, timed or not, include those on the perfect crystal, but not any shared ones behind its element's energy."]}}